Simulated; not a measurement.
{"formula": "NiZnSn", "space_group": "F-43m", "property": "relaxed structure and formation energy", "method": {"name": "r²SCAN", "program": "dft", "known_error": "On alloys and other crystals with few anions or none in our tests, it missed measured formation enthalpies by 0.05 eV per atom and volumes by 1.5% on average. Its competing phases and elements may have used any of our builds. Put on one zero, their energies agreed within 0.13 meV per atom in nine of ten, but about one magnetic run in fifty ended in another state."}, "notes": ["A learned potential took the relaxation's first steps, and DFT finished it. No distortion of lower symmetry was looked for, except any that an order of spins or orbitals brings, so the crystal may be unstable against one.", "The values with spin–orbit coupling rest on a further run, with no atom moved. All the others leave it out.", "The hull is built from a list of measured and predicted phases of these elements, in the same method. Most of those were relaxed by a learned potential and then loosely by DFT, which in a few left the potential's cell as it was.", "In our tests the cohesive energies of 22 transition metals missed by 0.4 eV per atom on average, and a compound carries its elements' errors in proportion.", "The states at the Fermi level are averaged over about 0.1 eV.", "The formation energy is relative to ferromagnetic fcc Ni, hcp Zn and grey Sn.", "Our list of phases has no other structure of this formula, so none was compared.", "r²SCAN puts grey tin, the reference for Sn, about 0.1 eV per atom too far below white tin, the metal (against the real difference in Mehl et al., arXiv:2010.07168). So a metal's formation energy can be about 0.1 eV too high for each Sn atom, as our fit to measured intermetallics also finds, with a wide scatter. That changes its energy above the hull only where elemental Sn is a competing phase."], "values": {"formation_energy_eV_per_atom": -0.161, "energy_above_hull_meV_per_atom": 36, "cohesive_energy_eV_per_atom": 3.29, "band_gap_eV": 0.0, "states_at_fermi_level_per_eV_per_atom": 0.41, "unenhanced_sommerfeld_coefficient_mJ_per_K2_per_mol_of_atoms": 0.97, "density_g_per_cm3": 7.93, "volume_Å3_per_atom": 16.94, "magnetic_order": "none", "formation_energy_with_spin_orbit_eV_per_atom": -0.159, "band_gap_with_spin_orbit_eV": 0.0, "states_at_fermi_level_with_spin_orbit_per_eV_per_atom": 0.42, "dimensions_of_bonding": 3, "is_polar": false, "nearest_neighbours_Å": {"Ni–Sn": 2.55, "Ni–Zn": 2.55}, "neighbours": {"Ni": "4 Zn at 2.55 Å and 4 Sn at 2.55 Å", "Zn": "4 Ni at 2.55 Å and 6 Sn at 2.94 Å", "Sn": "4 Ni at 2.55 Å and 6 Zn at 2.94 Å"}, "lowest_mixture_of_other_formulas": [{"formula": "Ni2Zn3Sn2", "space_group": "P6_3/mmc", "share_of_atoms": 0.778, "formation_energy_eV_per_atom": -0.192, "structure_is_by_analogy": true}, {"formula": "NiSn", "space_group": "P6_3/mmc", "share_of_atoms": 0.222, "formation_energy_eV_per_atom": -0.21}], "energy_above_that_mixture_meV_per_atom": 36}, "structure": {"cell": {"a": 5.88}, "sites": [["Ni", "4a", 0, 0, 0], ["Zn", "4c", 0.25, 0.25, 0.25], ["Sn", "4d", 0.75, 0.75, 0.75]], "relaxed_in": "r²SCAN", "before_relaxation": {"source": "a calculated one from the Open Quantum Materials Database", "space_group": "F-43m", "cell": {"a": 5.937}, "sites": [["Ni", "4a", 0, 0, 0], ["Zn", "4c", 0.25, 0.25, 0.25], ["Sn", "4d", 0.75, 0.75, 0.75]]}}, "notes_on_the_results": {"notes": ["The relaxed crystal is itself among the listed phases, one from OQMD.", "No lower state came from starting with parallel spins."]}, "run_times": {"relaxation_and_ground_state": ["The learned potential PET-OMat, first guess at the structure, which DFT may not use (3 atoms): 9 s on 4 vCPUs (Intel Xeon).", "r²SCAN single point, 4 runs (3 atoms): from 4 s (9×9×9 k-mesh, light settings) to 7 s (9×9×9 k-mesh, spin-polarised, light settings) on 4 vCPUs (AMD EPYC), summing to 24 s.", "r²SCAN relaxation, 2 runs (3 atoms): 8 s (9×9×9 k-mesh, 5 steps) and 18 s (16×16×16 k-mesh, 4 steps) on 4 vCPUs (AMD EPYC).", "r²SCAN single point with band energies (3 atoms, 1,024 k-points, bands at 145 k-points): 8 s on 4 vCPUs (AMD EPYC).", "r²SCAN single point with density of states (3 atoms, 14×14×14 k-mesh): 10 s on 4 vCPUs (AMD EPYC).", "r²SCAN+SOC single point with density of states (3 atoms, 14×14×14 k-mesh): 10 s on 16 vCPUs (AMD EPYC).", "Together these used 7.8 vCPU-minutes."]}}